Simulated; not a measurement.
{"formula": "CuAlS2", "space_group": "I-42d", "property": "relaxed structure and ground state", "method": {"name": "BEEF-vdW", "program": "VASP 6.6.1", "in_general": "The crystal is relaxed with density functional theory in VASP, a plane-wave PAW code, using BEEF-vdW, a nonlocal van der Waals functional that was trained on molecules, solids and surfaces, with spin. DFT starts from a learned potential's guess (PET-MAD or PET-OMat) where that lies near the starting structure, and from the starting structure too where the guess goes far. A few collinear magnetic orders are tried wherever a moment survives, and the relaxation keeps the starting symmetry unless such an order lowers it. All this is at 0 K, for perfectly ordered crystals, without zero-point energy, spin–orbit coupling or a Hubbard U. VASP gives the energies, forces and stresses, and our own optimiser moves the atoms and the cell, with the stress corrected for the finite cutoff."}, "values": {"volume_Å3_per_atom": 19.08, "density_g_per_cm3": 3.36, "formation_energy_eV_per_atom": -0.842, "band_gap_eV": 1.81, "least_direct_gap_eV": 1.81, "magnetic_order": "none"}, "structure": {"cell": {"a": 5.374, "c": 10.57}, "sites": [["Cu", "4a", 0, 0, 0], ["Al", "4b", 0, 0, 0.5], ["S", "8d", 0.2616, 0.25, 0.125]], "relaxed_in": "BEEF-vdW", "starting_structure": "a measured one from the Crystallography Open Database", "before_relaxation": {"space_group": "I-42d", "cell": {"a": 5.334, "c": 10.444}, "sites": [["Cu", "4a", 0, 0, 0], ["Al", "4b", 0, 0, 0.5], ["S", "8d", 0.268, 0.25, 0.125]]}}, "measured": ["Measured at an unlisted temperature: a = 5.334 Å and c = 10.444 Å (Brandt et al., Solid State Communications, 1973; COD 9009930). The relaxed volume is 2.7% larger. In the measured cell, the relaxed fractional coordinates put every atom within 0.04 Å of its measured place."], "notes_on_the_results": {"notes": ["Relaxed CuAlS₂: space group I-42d, 8 atoms in the primitive cell, 19.08 Å³ per atom, 3.36 g/cm³", "Neighbours: Cu has 4 S at 2.35 Å [CuS₄ tetrahedron]. Al has 4 S at 2.28 Å [AlS₄ tetrahedron]. S has 2 Al at 2.28 Å and 2 Cu at 2.35 Å. The shortest Cu–Cu distance is 3.77 Å, Cu–Al 3.77 Å and Al–Al 3.77 Å.", "Formation energy: −0.842 eV per atom, from fcc Cu (space group Fm-3m), fcc Al (space group Fm-3m) and orthorhombic S₈ (space group Fddd).", "Magnetism: no moments survive from a start with parallel spins.", "Band gap (BEEF-vdW): 1.81 eV, direct, at Γ."]}, "run_times": {"this_calculation": ["VASP, BEEF-vdW single point, 2 runs (8 atoms): 29 s (32 k-points, spin-polarised, light settings) and 33 s (147 k-points) on 16 vCPUs (AMD EPYC).", "The learned potential PET-OMat, finite-difference Hessian to precondition DFT's relaxation (8 atoms): 9 s on 4 vCPUs (AMD EPYC).", "VASP, BEEF-vdW relaxation (8 atoms, 32 k-points, 3 steps): 55 s on 16 vCPUs (AMD EPYC).", "VASP, BEEF-vdW single point with band energies (8 atoms, 75 k-points, bands at 64 k-points): 71 s on 16 vCPUs (AMD EPYC).", "Together these used 51 vCPU-minutes."]}}